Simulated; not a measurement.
{"formula": "Y2MnPdC", "space_group": "P4/mmm", "property": "electric field gradients and quadrupole couplings", "method": {"name": "r²SCAN", "program": "our DFT code", "known_error": "In our tests on 74 crystals, none a known magnet or with a U, 83 quadrupole couplings lay typically 10% from the measured ones, but small ones can be far off, and in four salts with nearly degenerate d orbitals Fe's Mössbauer splittings were mostly 1.6 to 3 times too large."}, "notes": ["The gradients are for atoms at rest. Vzz is the tensor's principal value of largest size. A coupling is the size of eQVzz/h, for the isotope's tabulated quadrupole moment Q (Stone, IAEA, INDC(NDS)-0833, 2021).", "The gradient at Pd is what is left of large parts that cancel. In our repeats of gradients over 0.3 × 10²¹ V/m² that passed our other checks, our DFT code's and VASP's sizes differed by over a quarter at 3 of 36 sites of Pd and 12 of 55 of Pt.", "The gradients are those of the magnetic state, whose order, uneven filling of the orbitals or slight distortion can give a site a gradient or an asymmetry that the structure's symmetry forbids. Where it makes a site's atoms differ, the largest is given. An NQR line leaves out the hyperfine field of that order, which would split it.", "The remaining notes are on the crystal's structure and ground state.", "r²SCAN can give a metal moments that are too large, or that the real one lacks, and can choose the wrong order."], "caution": "Some of these results are doubtful; see the notes after them.", "structure": {"cell": {"a": 4.923, "c": 3.861}, "sites": [["Y", "2e", 0, 0.5, 0.5], ["Mn", "1a", 0, 0, 0], ["Pd", "1c", 0.5, 0.5, 0], ["C", "1b", 0, 0, 0.5]], "relaxed_in": "r²SCAN", "starting_structure": "a calculated one from the Alexandria database"}, "values": {"sites": {"Y": {"Vzz_1e21_V_per_m2": -18.5, "asymmetry": 0.09}, "Mn": {"Vzz_1e21_V_per_m2": -20.1, "asymmetry": 0.0, "Vzz_axis": "along c (towards a neighbouring C)", "isotope": "55Mn", "quadrupole_coupling_size_MHz": 161, "highest_NQR_line_MHz": 48.2}, "Pd": {"Vzz_1e21_V_per_m2": 7.08, "asymmetry": 0.0, "isotope": "105Pd", "quadrupole_coupling_size_MHz": 113, "highest_NQR_line_MHz": 33.9}, "C": {"Vzz_1e21_V_per_m2": -1.29, "asymmetry": 0.0}}}, "ground_state": {"method": "r²SCAN", "program": "our DFT code", "energy_above_hull_meV_per_atom": 24, "magnetic_order": "antiferromagnetic"}, "notes_on_the_results": {"notes": ["By Löwdin's projections, Mn's d orbitals hold 5.54 electrons, and dxy + dx²−y² − (dxz + dyz)/2 − dz² is −0.11, with z along the axis of Vzz. These counts move charge from anions to cations, so they compare only between sites with like neighbours, and to about 0.03 electron. A positive imbalance makes Vzz more positive, but uneven p orbitals, which aren't counted, often outweigh it.", "At Y, Pd and C, a coarser mesh of k-points may change the gradient by up to a quarter, or by 0.04 × 10²¹ V/m² where it is small."]}, "run_times": {"this_property": ["Our DFT code, r²SCAN single point with electric field gradients, 2 runs (10 atoms, spin-polarised): 21 s (972 k-points) and 32 s (2,016 k-points) on 16 vCPUs.", "Our DFT code, r²SCAN single point (10 atoms, 490 k-points, spin-polarised): 16 s on 16 vCPUs (AMD EPYC).", "Together these used 18 vCPU-minutes."]}}